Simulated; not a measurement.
{"formula": "BiGeF7", "space_group": "P2_1", "property": "infrared spectrum", "method": {"name": "r²SCAN, from the harmonic vibrations at Γ and the Born charges", "program": "dft", "known_error": "In our tests of r²SCAN on 200 measured infrared and Raman lines of 41 crystals, half of the frequencies were within 1.6% and nine in ten within 7%, soft ones worst, but no intensity was compared with a measurement."}, "notes": ["By symmetry, the optical modes are 26A + 25B, seen in both Raman and infrared spectra.", "Only a few kinds of bond are examined in naming a mode's motion, so it may also stretch others.", "The lines are at their harmonic, transverse frequencies. Stability away from Γ wasn't calculated. Intensities are areas, averaged over directions and for a mole of the formula as it's written. A relative one has the largest as 100. Brackets give the direction of the field that is absorbed. Only the main shares of the kinetic energy are given.", "r²SCAN can greatly overstate the polar distortion of a salt of Pb or Bi, and the frequencies and the static permittivity may then be well off.", "The values leave out spin–orbit coupling.", "The remaining notes are on the crystal's structure and ground state.", "Without spin–orbit coupling, the gap in r²SCAN of a compound of Pb, Bi or Po can be far wider than the real one, as it is in PbTe and Bi₂Te₃.", "With spin–orbit coupling a gap in r²SCAN is usually too narrow, so it needn't be nearer the real one than the gap without."], "caution": "Some of these results are doubtful; see the notes after them.", "values": {"infrared_active_lines": 51, "strongest_line_cm-1": 572, "its_intensity_km_per_mol": 455, "total_intensity_km_per_mol": 3465, "highest_polar_longitudinal_frequency_cm-1": 675, "lines": [{"frequency_cm-1": 66, "symmetry": "A (∥ b)", "relative_intensity": 0, "raman_active": true, "kinetic_energy": "Bi 69%, F 18%"}, {"frequency_cm-1": 68, "symmetry": "A (∥ b)", "relative_intensity": 0, "raman_active": true, "kinetic_energy": "F 80%, Bi 16%", "motion": "turns GeF₆ groups"}, {"frequency_cm-1": 68, "symmetry": "B (⊥ b)", "relative_intensity": 0, "raman_active": true, "kinetic_energy": "F 92%", "motion": "turns GeF₆ groups"}, {"frequency_cm-1": 76, "symmetry": "B (⊥ b)", "relative_intensity": 0, "raman_active": true, "kinetic_energy": "F 47%, Bi 30%, Ge 23%"}, {"frequency_cm-1": 86, "symmetry": "A (∥ b)", "relative_intensity": 0, "raman_active": true, "kinetic_energy": "F 91%", "motion": "turns GeF₆ groups"}, {"frequency_cm-1": 87, "symmetry": "B (⊥ b)", "relative_intensity": 5, "raman_active": true, "kinetic_energy": "F 90%", "motion": "turns GeF₆ groups"}, {"frequency_cm-1": 98, "symmetry": "A (∥ b)", "relative_intensity": 20, "raman_active": true, "kinetic_energy": "F 53%, Bi 37%"}, {"frequency_cm-1": 105, "symmetry": "B (⊥ b)", "relative_intensity": 27, "raman_active": true, "kinetic_energy": "Bi 49%, F 40%"}, {"frequency_cm-1": 117, "symmetry": "A (∥ b)", "relative_intensity": 0, "raman_active": true, "kinetic_energy": "Bi 55%, F 45%"}, {"frequency_cm-1": 123, "symmetry": "B (⊥ b)", "relative_intensity": 17, "raman_active": true, "kinetic_energy": "Bi 49%, F 43%"}, {"frequency_cm-1": 125, "symmetry": "A (∥ b)", "relative_intensity": 2, "raman_active": true, "kinetic_energy": "F 60%, Ge 22%, Bi 19%", "motion": "shifts GeF₆ groups"}, {"frequency_cm-1": 126, "symmetry": "A (∥ b)", "relative_intensity": 14, "raman_active": true, "kinetic_energy": "F 84%", "motion": "turns GeF₆ groups"}, {"frequency_cm-1": 137, "symmetry": "B (⊥ b)", "relative_intensity": 47, "raman_active": true, "kinetic_energy": "F 55%, Bi 35%"}, {"frequency_cm-1": 139, "symmetry": "A (∥ b)", "relative_intensity": 0, "raman_active": true, "kinetic_energy": "F 71%, Ge 27%", "motion": "shifts GeF₆ groups"}, {"frequency_cm-1": 143, "symmetry": "B (⊥ b)", "relative_intensity": 7, "raman_active": true, "kinetic_energy": "F 97%", "motion": "turns GeF₆ groups"}, {"frequency_cm-1": 184, "symmetry": "A (∥ b)", "relative_intensity": 0, "raman_active": true, "kinetic_energy": "F 94%"}, {"frequency_cm-1": 193, "symmetry": "B (⊥ b)", "relative_intensity": 2, "raman_active": true, "kinetic_energy": "F 96%", "motion": "bends GeF₆ groups"}, {"frequency_cm-1": 196, "symmetry": "A (∥ b)", "relative_intensity": 0, "raman_active": true, "kinetic_energy": "F 98%", "motion": "bends GeF₆ groups"}, {"frequency_cm-1": 200, "symmetry": "B (⊥ b)", "relative_intensity": 15, "raman_active": true, "kinetic_energy": "F 93%", "motion": "bends GeF₆ groups"}, {"frequency_cm-1": 209, "symmetry": "B (⊥ b)", "relative_intensity": 7, "raman_active": true, "kinetic_energy": "F 95%", "motion": "bends GeF₆ groups"}, {"frequency_cm-1": 211, "symmetry": "A (∥ b)", "relative_intensity": 13, "raman_active": true, "kinetic_energy": "F 85%"}, {"frequency_cm-1": 223, "symmetry": "A (∥ b)", "relative_intensity": 0, "raman_active": true, "kinetic_energy": "F 93%", "motion": "bends GeF₆ groups"}, {"frequency_cm-1": 228, "symmetry": "B (⊥ b)", "relative_intensity": 4, "raman_active": true, "kinetic_energy": "F 98%", "motion": "bends GeF₆ groups"}, {"frequency_cm-1": 237, "symmetry": "A (∥ b)", "relative_intensity": 4, "raman_active": true, "kinetic_energy": "F 97%", "motion": "bends GeF₆ groups"}, {"frequency_cm-1": 265, "symmetry": "B (⊥ b)", "relative_intensity": 2, "raman_active": true, "kinetic_energy": "F 96%"}, {"frequency_cm-1": 291, "symmetry": "A (∥ b)", "relative_intensity": 5, "raman_active": true, "kinetic_energy": "F 99%", "motion": "bends GeF₆ groups"}, {"frequency_cm-1": 304, "symmetry": "B (⊥ b)", "relative_intensity": 4, "raman_active": true, "kinetic_energy": "F 93%", "motion": "bends GeF₆ groups"}, {"frequency_cm-1": 306, "symmetry": "A (∥ b)", "relative_intensity": 3, "raman_active": true, "kinetic_energy": "F 96%", "motion": "bends GeF₆ groups"}, {"frequency_cm-1": 307, "symmetry": "B (⊥ b)", "relative_intensity": 2, "raman_active": true, "kinetic_energy": "F 95%", "motion": "bends GeF₆ groups"}, {"frequency_cm-1": 317, "symmetry": "A (∥ b)", "relative_intensity": 30, "raman_active": true, "kinetic_energy": "F 59%, Ge 40%", "motion": "bends GeF₆ groups"}, {"frequency_cm-1": 322, "symmetry": "B (⊥ b)", "relative_intensity": 3, "raman_active": true, "kinetic_energy": "F 86%", "motion": "bends GeF₆ groups"}, {"frequency_cm-1": 327, "symmetry": "B (⊥ b)", "relative_intensity": 12, "raman_active": true, "kinetic_energy": "F 68%, Ge 30%", "motion": "bends GeF₆ groups"}, {"frequency_cm-1": 331, "symmetry": "B (⊥ b)", "relative_intensity": 44, "raman_active": true, "kinetic_energy": "F 59%, Ge 40%", "motion": "bends GeF₆ groups"}, {"frequency_cm-1": 331, "symmetry": "A (∥ b)", "relative_intensity": 6, "raman_active": true, "kinetic_energy": "F 95%", "motion": "bends GeF₆ groups"}, {"frequency_cm-1": 344, "symmetry": "B (⊥ b)", "relative_intensity": 16, "raman_active": true, "kinetic_energy": "F 70%, Ge 28%", "motion": "bends GeF₆ groups"}, {"frequency_cm-1": 345, "symmetry": "A (∥ b)", "relative_intensity": 23, "raman_active": true, "kinetic_energy": "F 86%", "motion": "stretches Bi–F"}, {"frequency_cm-1": 348, "symmetry": "A (∥ b)", "relative_intensity": 2, "raman_active": true, "kinetic_energy": "F 71%, Ge 27%", "motion": "bends GeF₆ groups"}, {"frequency_cm-1": 358, "symmetry": "B (⊥ b)", "relative_intensity": 29, "raman_active": true, "kinetic_energy": "F 95%", "motion": "stretches Bi–F"}, {"frequency_cm-1": 369, "symmetry": "A (∥ b)", "relative_intensity": 1, "raman_active": true, "kinetic_energy": "F 71%, Ge 25%", "motion": "bends GeF₆ groups"}, {"frequency_cm-1": 432, "symmetry": "A (∥ b)", "relative_intensity": 4, "raman_active": true, "kinetic_energy": "F 98%", "motion": "stretches Ge–F antisymmetrically"}, {"frequency_cm-1": 459, "symmetry": "B (⊥ b)", "relative_intensity": 6, "raman_active": true, "kinetic_energy": "F 100%", "motion": "stretches Ge–F antisymmetrically"}, {"frequency_cm-1": 467, "symmetry": "A (∥ b)", "relative_intensity": 0, "raman_active": true, "kinetic_energy": "F 100%", "motion": "stretches Ge–F antisymmetrically"}, {"frequency_cm-1": 538, "symmetry": "B (⊥ b)", "relative_intensity": 79, "raman_active": true, "kinetic_energy": "F 88%", "motion": "stretches Ge–F antisymmetrically"}, {"frequency_cm-1": 551, "symmetry": "B (⊥ b)", "relative_intensity": 25, "raman_active": true, "kinetic_energy": "F 78%, Ge 22%", "motion": "stretches Ge–F antisymmetrically"}, {"frequency_cm-1": 554, "symmetry": "A (∥ b)", "relative_intensity": 94, "raman_active": true, "kinetic_energy": "F 77%, Ge 22%", "motion": "stretches Ge–F antisymmetrically"}, {"frequency_cm-1": 572, "symmetry": "B (⊥ b)", "relative_intensity": 100, "raman_active": true, "kinetic_energy": "F 77%, Ge 23%", "motion": "stretches Ge–F antisymmetrically"}, {"frequency_cm-1": 573, "symmetry": "A (∥ b)", "relative_intensity": 24, "raman_active": true, "kinetic_energy": "F 75%, Ge 25%", "motion": "stretches Ge–F antisymmetrically"}, {"frequency_cm-1": 575, "symmetry": "A (∥ b)", "relative_intensity": 0, "raman_active": true, "kinetic_energy": "F 73%, Ge 27%", "motion": "stretches Ge–F antisymmetrically"}, {"frequency_cm-1": 594, "symmetry": "B (⊥ b)", "relative_intensity": 57, "raman_active": true, "kinetic_energy": "F 86%", "motion": "stretches Ge–F antisymmetrically"}, {"frequency_cm-1": 644, "symmetry": "B (⊥ b)", "relative_intensity": 4, "raman_active": true, "kinetic_energy": "F 98%", "motion": "stretches Ge–F symmetrically"}, {"frequency_cm-1": 655, "symmetry": "A (∥ b)", "relative_intensity": 0, "raman_active": true, "kinetic_energy": "F 99%", "motion": "stretches Ge–F symmetrically"}]}, "structure": {"cell": {"a": 5.972, "b": 5.356, "c": 8.046, "beta": 100.42}, "sites": [["Bi", "2a", 0.1673, 0, 0.1833], ["Ge", "2a", 0.3004, 0.0203, 0.7191], ["F", "2a", 0.0474, 0.8403, 0.7177], ["F", "2a", 0.0884, 0.6513, 0.0335], ["F", "2a", 0.1323, 0.3064, 0.7168], ["F", "2a", 0.2492, 0.0163, 0.4943], ["F", "2a", 0.357, 0.039, 0.9489], ["F", "2a", 0.4523, 0.7126, 0.2842], ["F", "2a", 0.4762, 0.7482, 0.732]], "relaxed_in": "r²SCAN", "starting_structure": "a guess, made by putting other elements into another crystal's structure, and relaxing or resizing it with learned potentials"}, "ground_state": {"method": "r²SCAN", "program": "dft", "energy_above_hull_meV_per_atom": 0, "magnetic_order": "none"}, "notes_on_the_results": {"notes": ["The second strongest line, at 554 cm⁻¹, is 94% as strong as the strongest, so a small error could make them change places.", "The Born charges, as means over directions and each element's atoms, are 4.55 for Bi, 4.21 for Ge and −1.25 for F. A line's dipole needn't follow from the mean Born charges, since their principal values run from −2.87 to −0.55 for F."]}, "run_times": {"this_property": ["r²SCAN DFPT Γ-point phonons, permittivity and Born charges with their ground state (18 atoms, 36 k-points, further k-points of its own for the field's response): 53 s on 16 vCPUs (AMD EPYC)."]}}